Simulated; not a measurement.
{"formula": "Sc6RuP2", "space_group": "P-62m", "property": "magnetic ground state among collinear orders", "method": {"name": "r²SCAN", "program": "dft", "known_error": "On metals with no moment on V to Ni or in an f shell in our tests, it told rightly whether a magnet has a net moment or is an antiferromagnet in 4 of 7, gave moments to 7 of 18 that have no magnetic order, and made weak magnets' moments several times too large. Its competing phases and elements may have used any of our builds. Put on one zero, their energies agreed within 0.13 meV per atom in nine of ten, but about one magnetic run in fifty ended in another state."}, "notes": ["The moments are spins alone, and a site's is that within a sphere whose radius is about 0.4 of its atom's shortest bond.", "A label such as Sc1 counts that element's sites, in the structure's order.", "The polarisation is averaged over about 0.1 eV."], "caution": "Some of these results are doubtful; see the notes after them.", "structure": {"cell": {"a": 7.209, "c": 3.852}, "sites": [["Sc", "3f", 0.4119, 0, 0], ["Sc", "3g", 0.7483, 0, 0.5], ["Ru", "1a", 0, 0, 0], ["P", "2d", "1/3", "2/3", 0.5]], "relaxed_in": "r²SCAN", "starting_structure": "a calculated one from the Open Quantum Materials Database"}, "values": {"magnetic_order": "ferromagnetic", "kind_of_order_is_decided_in_this_method": false, "net_moment_μB_per_formula_unit": 2.8, "magnetisation_T": 0.19, "site_moments_μB": {"Sc1": 0.33, "Sc2": 0.19, "Ru": 0.05}, "spin_polarisation_at_fermi_level_percent": 53, "list_of_orders": [{"order": "parallel spins", "energy_meV_per_magnetic_atom": 0}, {"order": "parallel spins (0.3 μB on only 1/3 of the Sc)", "energy_meV_per_magnetic_atom": 3.8}, {"order": "spins opposed in 2/3 of the Sc1–Sc1 pairs at 3.77 Å (0.2 μB on only half of the Sc)", "energy_meV_per_magnetic_atom": 4.0}, {"order": "no moments", "energy_meV_per_magnetic_atom": 9.0}]}, "ground_state": {"method": "r²SCAN", "program": "dft", "energy_above_hull_meV_per_atom": 56}, "notes_on_the_results": {"notes": ["By their coarse meshes of k-points, the list's energies can be several meV off.", "The magnetic order is undecided, since the lowest states are too close to rank with confidence. One of them has opposed spins and no net moment, and the values are for another. DFT often gives a metal weak moments that the real one lacks, so this one's may not be real.", "This is the lowest state found from 13 collinear starts. The list's distances and energies, per Sc, are from rougher runs with fewer k-points, on the structure relaxed from parallel spins. With the two compared states relaxed and with the full k-points, the best other state lies 3.0 meV per Sc higher."]}}